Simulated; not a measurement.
{"formula": "In2(BF4)F", "space_group": "Cm", "property": "electronic permittivity and Born charges", "method": {"name": "HSE06 perturbation theory, with the ions held, on the structure from r²SCAN+rVV10", "program": "dft", "known_error": "In our tests of HSE06 on 19 crystals without moments, the electronic permittivity was typically 2% from the measured one, and at worst 35% too low."}, "notes": ["The structure's stability wasn't tested in HSE06.", "The remaining notes are on the crystal's structure and ground state.", "The gap of a halide in r²SCAN+rVV10 is typically 25 to 35% too narrow, by our tests."], "caution": "Some of these results are doubtful; see the notes after them.", "structure": {"cell": {"a": 5.496, "b": 8.391, "c": 5.816, "beta": 104.47}, "sites": [["In", "4b", 0, 0.2232, 0], ["B", "2a", 0.3703, 0, 0.4653], ["F", "2a", 0.1222, 0, 0.3071], ["F", "2a", 0.5452, 0, 0.3303], ["F", "2a", 0.9545, 0, 0.8119], ["F", "4b", 0.3922, 0.1382, 0.6023]], "relaxed_in": "r²SCAN+rVV10", "starting_structure": "a calculated one from the Alexandria database"}, "values": {"electronic_permittivity": null, "refractive_index": null, "principal_refractive_indices": null, "birefringence": null, "reflectance_below_the_gap": null, "electronic_polarisability_Å3_per_formula_unit": null, "electronic_permittivity_tensor": null, "born_charges_e": null}, "ground_state": {"method": "r²SCAN+rVV10", "program": "dft", "energy_above_hull_meV_per_atom": 38, "magnetic_order": "none"}, "notes_on_the_results": {"notes": ["Those differ slightly, which adds to the error of any difference between the runs, and can by itself fail a check.", "The field's first k-mesh was too coarse, so HSE06's response is from a finer one.", "The numbers that follow are only as calculated, and are too unsure to count as results. The response to a field didn't converge with the k-points of our usual mesh, nor with those of a finer one.", "Electronic permittivity ε∞, with the ions held: 2.70 along b, and from 2.40 to 12.19 in the plane of a and c, with a mean of 5.76. Well below the gap and above the vibrations, the mean gives a refractive index of 2.401, and the birefringence is 1.944. Light that passes straight through the layers has indices of 1.644 and 3.492, which differ by 1.848.", "Born charges in e, as means over directions: In +1.82 (principal values +1.57, +1.69 and +2.19), B +2.57 (principal values +2.05, +2.52 and +3.15), F1 −1.30 (principal values −1.86, −1.16 and −0.89), F2 −1.10 (principal values −1.54, −0.90 and −0.87), F3 −1.55 (principal values −2.46, −1.40 and −0.78), F4 −1.13 (principal values −2.03, −0.72 and −0.64).", "Where the gap without exact exchange is narrow or closed, as it is here, HSE06's electronic permittivity can be far off."]}, "run_times": {"this_property": ["HSE06 single point (8 atoms, 63 k-points): 17 s on 16 vCPUs (Intel Xeon).", "HSE06 DFPT permittivity and Born charges with their ground state (8 atoms, 63 k-points): 10 min on 16 vCPUs (Intel Xeon).", "HSE06 DFPT permittivity and Born charges with their ground state (8 atoms, 240 k-points): 28 min on 32 vCPUs (Intel Xeon).", "r²SCAN DFPT permittivity and Born charges with their ground state, 2 runs (8 atoms): 43 s (63 k-points) and 2.9 min (240 k-points) on 16 vCPUs (Intel Xeon).", "r²SCAN DFPT permittivity and Born charges with their ground state (8 atoms, 180 k-points, 500-point k-mesh for the density and further k-points of its own for the field's response): 66 s on 16 vCPUs (Intel Xeon).", "Together these used 19 vCPU-hours."]}}